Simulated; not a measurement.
{"formula": "VRu", "space_group": "Pm-3m", "property": "magnetic ground state among collinear orders", "method": {"name": "r²SCAN", "program": "dft", "known_error": "On metals of V to Ni other than oxides and halides in our tests, it told rightly whether a magnet has a net moment or is an antiferromagnet in 82 of 96, made strong magnets' net moments 14% too large on average, and gave moments to 13 of 22 that have no magnetic order."}, "notes": ["The moments are spins alone, and a site's is that within a sphere whose radius is about 0.4 of its atom's shortest bond.", "The polarisation is averaged over about 0.1 eV.", "Moments that are too large can reverse the polarisation's sign, as they do in iron.", "A real form can lie above another if it is made at high pressure or temperature. DFT can also misrank two forms, as r²SCAN puts rutile above anatase, and hcp Co above bcc.", "In our tests r²SCAN made most magnetic metals' net moments too large, a few by over half. A weak moment can be several times too large, and even a large one may not be real."], "caution": "Some of these results are doubtful; see the notes after them.", "values": {"magnetic_order": "ferromagnetic", "kind_of_order_is_decided_in_this_method": true, "net_moment_μB_per_formula_unit": 0.8, "magnetisation_T": 0.35, "site_moments_μB": {"V": 0.93, "Ru": -0.22}, "spin_polarisation_at_fermi_level_percent": 70, "list_of_orders": [{"order": "parallel spins", "energy_meV_per_magnetic_atom": 0}, {"order": "spins opposed in 1/6 of the V–V pairs at 3.00 Å (0.7 μB on V)", "energy_meV_per_magnetic_atom": 52}, {"order": "spins opposed in 1/3 of the V–V pairs at 3.00 Å (0.6 μB on V)", "energy_meV_per_magnetic_atom": 52}, {"order": "spins opposed in 2/3 of the V–V pairs at 3.00 Å (0.6 μB on V)", "energy_meV_per_magnetic_atom": 54}]}, "structure": {"cell": {"a": 2.997}, "sites": [["V", "1a", 0, 0, 0], ["Ru", "1b", 0.5, 0.5, 0.5]], "relaxed_in": "r²SCAN", "starting_structure": "a calculated one from the Materials Project"}, "ground_state": {"method": "r²SCAN", "program": "dft", "energy_above_hull_meV_per_atom": 16}, "notes_on_the_results": {"notes": ["By their coarse meshes of k-points, the list's energies can be several meV off.", "Another structure of this formula, one from OQMD in space group Pmma, lies 6 meV per atom below the crystal.", "This is the lowest state found from seven collinear starts. The list's distances and energies, per V, are from rougher runs with fewer k-points, on the structure relaxed from parallel spins. With the two compared states relaxed and with the full k-points, the best other state lies 43 meV per V higher. The list leaves out further states, from +62 up."]}}